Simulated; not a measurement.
{"step": "Hf(N(CH3)2)3(Cp)* + H* → Hf(N(CH3)2)2(Cp)* + HN(CH3)2*", "abbreviations": {"Cp": "cyclopentadienyl, C5H5"}, "face": "HfSi(210)", "about": "Part of a network of reactions for the thermal atomic layer deposition of HfSi on itself. The slab was cut from the crystal at rev-vdW-DF2's lattice (a = 6.878, b = 3.778, c = 5.234 Å), and is 6.0 Å thick, with its lowest 42% of atoms held and Si outermost. In rev-vdW-DF2 it had the lowest surface energy of 39 endings of 9 low-index faces that aren't polar, each in its smallest cell, at chemical potentials midway between those of the film's equilibria with its two neighbouring solids. In rev-vdW-DF2's tests of this slab with Cl, CO and an adatom, a finer k-mesh than the energies' moved an energy of adsorption by up to 0.004 eV (0.2%), a wider cell (where the site was the same) by 0.009 eV (0.5%), and more held layers by 0.07 eV (4.1%), where the percentages are of those energies' mean size.", "method": "Plane-wave PAW DFT in our DFT code. rev-vdW-DF2 made the structures and vibrations, from starts that learned potentials proposed, and r²SCAN+rVV10, optB88-vdW and RPBE are single points on those structures. optB88-vdW is close kin to rev-vdW-DF2, so their agreement shows little, and RPBE has no dispersion, so it binds large fragments too weakly. A star marks what is adsorbed. Each fragment is alone in its cell on a clean face, where a film that grows is crowded and rough. Energies are electronic, with no zero-point energy unless they say so. The slab is Hf48Si48, with its lowest 40 atoms held, in a cell of 2.14 nm² by 25 Å, with a dipole correction. Its k-mesh is 2×2 shifted for structures and 2×2 shifted for energies, which are extrapolated from a Gaussian smearing of 0.2 eV. Each energy had a search for lower electronic states. rev-vdW-DF2's also tested for a magnet, and the other methods have spin only where it found one. Wavenumbers are with the slab held still, so by the reduced mass the stretch of a bond to one of its atoms is too low, by up to about half where that atom is much the lighter. Reactants and products are each at their lowest found, and apart, from runs that aren't among those timed here. For a metal complex that any cycle doses, a whole silane, H2, O2, O3 and N2O, that is only among the forms in which it lands from the gas. Atoms count as bonded within 1.22 times the sum of their covalent radii plus 0.1 Å, and hollows of different stacking aren't told apart.", "search": "The learned potential PET-MAD began 36 scans and 80 guesses with the bonds half made, and refined the lowest. Another learned potential climbed from 32 copies of the lowest tops. DFT tried 1 of the lowest paths, and a lower one may exist. Moves between sites and conformers are taken to be faster than the step. One calculator jumped between all these structures, which is the likely cause of any warning on its trajectory's energy.", "known_errors": ["Against 15 barriers of small molecules on Ru, Rh, Ir and NiAl, derived from measurements (three are those of functionals that match molecular beams, one of them RPBE), the mean absolute error was 0.41 eV (46% of the mean size) in rev-vdW-DF2, 0.50 (55%) in r²SCAN+rVV10, 0.35 (39%) in optB88-vdW and 0.16 (18%) in RPBE. On average rev-vdW-DF2 put the 7 from the gas 0.56 eV (77%) too low, the 5 splittings on the surface 0.29 eV (31%) too low and the 3 recombinations 0.28 eV (22%) too high. In rev-vdW-DF2, 29 differences between them of over 0.2 eV (0.87 on average) were 58% off, and 86% had the right sign. So rev-vdW-DF2 missed our pass mark (0.2 eV and 25%, with differences under 50% off and 85% right in sign). RPBE met it. Trends between faces are barely tested. No measured case had a halogen, a precursor or a large ligand, or was on Mo or a silicide.", "In all 26 whole reactions that were checked against tabulated enthalpies (of metal halides, carbonyls and RuO₄), all four methods put the way from the gaseous precursor to the film too far uphill, by a mean 1.6 to 1.9 eV a molecule (47% to 57% of the mean size). Their spread doesn't show this error, and how it's shared among the steps is unknown.", "A random 162 steps were searched again on PET-MAD alone, about three times as hard and from another seed. In rev-vdW-DF2 its top was over 0.1 eV lower (about 14% of a typical barrier) in 24, and that much higher in 11. Only 10 of the lower ones were converged saddles that lead to the products, and those were at most 0.5 eV lower.", "As a test of the program alone, VASP made r²SCAN+rVV10 single points on the same structures for 1099 steps of smaller fragments without spin. Its barriers differed from our DFT code's by a mean 0.004 eV (0.6% of their mean size), and by at most 0.03."], "outcome": "On the lowest proposed path DFT couldn't converge this step's saddle, so the barrier is only an estimate, which may be too high or too low. The top is no stationary point: DFT relaxed it with its reacting coordinates held where PET-MAD's path was highest, and with springs on any other bond within the adsorbate that was about to part. Its distances from the slab were held too, as a first relaxation slid away from that point or was otherwise unsound. ", "reaction_energy_eV": {"rev-vdW-DF2": -1.95, "r²SCAN+rVV10": -2.07, "optB88-vdW": -1.83, "RPBE": -1.61, "range": "0.46 eV, 25% of their mean size (0.24 eV without RPBE)", "signs": "agree"}, "in_rev-vdW-DF2": {"apart": {"Hf(N(CH3)2)3(Cp)*": "H to 1 Hf; N to 1 Hf", "H*": "H to 2 Hf", "Hf(N(CH3)2)2(Cp)*": "Hf to 3 Hf and 2 Si; N to 1 Hf (×2)", "HN(CH3)2*": "N to 1 Hf"}, "at_the_top": {"bonds_to_the_slab_Å": {"Hf1–Si(s)": [2.77], "C2–Hf(s)": [2.7], "H5–Hf(s)": [2.29], "N15–Hf(s)": [2.14], "H39–Si(s)": [1.86], "H39–Hf(s)": [1.96, 2.05]}, "own_bonds_Å": {"Hf1–N6": 2.06, "C2–N6": 1.44, "N6–C7": 1.46, "C11–N15": 1.46, "N15–C16": 1.47, "Hf1–N24": 2.06, "C20–N24": 1.45, "N24–C25": 1.45, "Hf1–C29": 2.53, "Hf1–C31": 2.53, "C29–C31": 1.42, "Hf1–C33": 2.54, "C31–C33": 1.42, "Hf1–C35": 2.54, "C33–C35": 1.42, "Hf1–C37": 2.54, "C29–C37": 1.42, "C35–C37": 1.42}, "bader_charge_e": -0.59, "bader_charges_e": {"Hf1": 2.08, "C2": 0.25, "N6": -1.18, "C7": 0.32, "C11": 0.32, "N15": -1.1, "C16": 0.3, "C20": 0.34, "N24": -1.17, "C25": 0.33, "C29": -0.14, "C31": -0.14, "C33": -0.15, "C35": -0.17, "C37": -0.17}, "work_function_eV": {"clean": 4.4, "with_it": 3.63}, "d_band_centre_of_the_bonded_atoms_when_clean_eV": 1.4, "largest_move_of_a_slab_atom_Å": 0.38, "wavenumbers_cm-1": "55i 14 30 51 62 74 88 97 101 104 115 129 134 172 176 180 208 230 242 250 258 261 265 272 281 286 306 326 350 359 388 393 404 532 540 544 599 600 699 784 790 803 831 836 880 889 902 940 955 964 1005 1008 1015 1033 1044 1050 1053 1057 1058 1062 1089 1095 1097 1114 1123 1124 1133 1186 1218 1230 1247 1307 1332 1353 1361 1375 1385 1394 1398 1399 1407 1410 1418 1420 1423 1425 1428 1430 1438 1444 1446 1458 1468 1486 2592 2783 2800 2839 2845 2855 2861 2874 2893 2899 2908 2913 2917 3007 3024 3035 3076 3095 3096 3114 3128 3144 3160"}}, "notes": ["Hf(N(CH3)2)3(Cp)* is taken as it lands from the gas, with no full bond from its Hf to the slab. A form with one may be much lower, and may be the one in which it lands on another face.", "Whatever has over nine atoms other than H is in a wider cell than the rest. Each energy is taken against its own cell's clean slab."], "run_times": ["a search for a fragment's poses with the learned potential PET-MAD (134 atoms): 1,998 s on 16 vCPUs (AMD EPYC).", "a search for a step's saddles with the learned potential PET-MAD (135 atoms): 4,139 s on 16 vCPUs (Intel Xeon).", "rev-vdW-DF2 search for a saddle and its ends in our DFT code, with the learned potential PET-MAD choosing the steps (135 atoms): 22,207 s on 16 vCPUs (Intel Xeon).", "rev-vdW-DF2 relaxation of a slab in our DFT code (96 atoms): 89 s on 16 vCPUs (AMD EPYC).", "rev-vdW-DF2 single point on a slab in our DFT code, with a search for lower electronic states, 3 runs (96 to 135 atoms): 130 to 648 s each on 16 vCPUs (AMD EPYC, Intel Xeon).", "r²SCAN+rVV10 single point on a slab in our DFT code, with a search for lower electronic states, 2 runs (96 to 135 atoms): 327 to 468 s each on 16 vCPUs (Intel Xeon).", "optB88-vdW single point on a slab in our DFT code, with a search for lower electronic states, 2 runs (96 to 135 atoms): 138 to 212 s each on 16 vCPUs (Intel Xeon).", "RPBE single point on a slab in our DFT code, with a search for lower electronic states, 2 runs (96 to 135 atoms): 66 to 95 s each on 16 vCPUs (AMD EPYC, Intel Xeon).", "searches for saddles and their ends with a learned potential, and not DFT (135 atoms): 34 s on one shared H100.", "rev-vdW-DF2 relaxation of a held top in our DFT code, with the learned potential PET-MAD choosing the steps (135 atoms): 289 s on 16 vCPUs (Intel Xeon).", "rev-vdW-DF2 force constants of an adsorbate by finite differences in our DFT code, 7 runs (135 atoms): 1,310 to 3,589 s each on 16 vCPUs (AMD EPYC, Intel Xeon)."]}